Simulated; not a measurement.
{"formula": "AgRuF5", "space_group": "C2/c", "property": "surface energy and band edges", "of": {"face": "(2 0 -1)", "terminations": ["F, with F at 0.88 Å beneath it as cut", "F, with AgF at 0.31 Å and F at 0.88 Å beneath it as cut"]}, "method": {"name": "r²SCAN on a slab, with HSE06 for the band edges that are marked so", "program": "dft"}, "notes": ["The cut isn't flat, but goes round some atoms.", "The cut breaks 10.2 Ag–F (2.38 to 2.58 Å) and 2.0 Ru–F (1.99 Å) bonds per nm², for the two new faces together.", "The slab's two sides differ, so its energy and stress are their means, and any pair of numbers is in the order of the terminations.", "The slab is bare and stoichiometric. A learned potential (PET-OMat) chose its cut and starting positions, from which r²SCAN relaxed it, with its middle held.", "The remaining notes are on the crystal's structure and ground state.", "r²SCAN can choose the wrong magnetic order, or give one to a crystal that really has none."], "caution": "Some of these results are doubtful; see the notes after them.", "structure": {"cell": {"a": 9.015, "b": 6.755, "c": 7.583, "beta": 111.43}, "sites": [["Ag", "4e", 0, 0.4711, 0.25], ["Ru", "4a", 0, 0, 0], ["F", "4e", 0, 0.0874, 0.25], ["F", "8f", 0.0519, 0.2776, 0.9847], ["F", "8f", 0.2158, 0.0645, 0.6117]], "relaxed_in": "r²SCAN", "starting_structure": "a calculated one from the Alexandria database", "slab": {"atoms": 70, "thickness_A": 21.9, "surface_cell": {"a": 6.75, "b": 8.01, "gamma": 65.1}}}, "values": {"mean_surface_energy_J_per_m2": null, "ionisation_energy_eV": null, "electron_affinity_eV": null}, "ground_state": {"method": "r²SCAN", "program": "dft", "energy_above_hull_meV_per_atom": 15, "magnetic_order": "antiferromagnetic"}, "notes_on_the_results": {"notes": ["The slab, or the cell that it's set against, may not have kept the crystal's state of spins and orbitals, since the slab has under a quarter of that cell's gap. So its figures are unreliable, and none is given as a value.", "The remaining notes are on the crystal's structure and ground state.", "The crystal lies 15 meV per atom above another structure of this formula, one built by analogy with a form of AgGeF₅, in space group C2/c too but with its atoms arranged differently.", "Without a U, the gap in r²SCAN of a compound with moments on an open d shell can be several times too narrow.", "The ground state leaves out spin–orbit coupling, which is strong on Ru, and can change or remove the moments, and with them the order and any gap."], "on_the_method": {"known_error": "None applies, since it gives no value."}}, "run_times": {"this_property": ["The learned potential PET-OMat, first guess at the structure, which DFT may not use (14 atoms): 14 s on 4 vCPUs (AMD EPYC).", "The learned potential PET-OMat, screening and relaxations of candidate slabs, 4 runs: from 3.3 min (at most 96 atoms, 1 face) to 11 min (at most 96 atoms, 15 faces) on 16 vCPUs (AMD EPYC), summing to 24 min.", "r²SCAN relaxation in a fixed cell, 7 runs (12 k-points, spin-polarised, cell with vacuum): from 41 s (28 atoms, 5 steps) to 4.7 min (70 atoms, 9 steps) on 16 vCPUs (AMD EPYC), summing to 16 min.", "r²SCAN single point, 12 runs (spin-polarised): from 15 s (14 atoms, 160 k-points) to 4.0 min (70 atoms, 20 k-points, cell with vacuum) on 16 vCPUs (AMD EPYC), summing to 14 min.", "r²SCAN single point with band energies, 4 runs (spin-polarised): from 12 s (14 atoms, 100 k-points, bands at 1 k-point) to 4.7 min (70 atoms, 20 k-points, bands at 20 k-points, cell with vacuum) on 16 vCPUs (AMD EPYC), summing to 8.3 min.", "r²SCAN single point with band energies (14 atoms, 45 k-points, bands at 1 k-point, spin-polarised): 16 s on 4 vCPUs (AMD EPYC).", "HSE06 single point with band energies (14 atoms, 45 k-points, bands at 5 k-points, spin-polarised): 55 s on 16 vCPUs (AMD EPYC).", "HSE06 single point (42 atoms, 6 k-points, spin-polarised, cell with vacuum): 3.3 min on 16 vCPUs (AMD EPYC).", "Together these used 18 vCPU-hours.", "These runs were for 4 cuts of its faces together."]}}